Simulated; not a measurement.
{"formula": "MgCd2OsO6", "space_group": "P2_1/c", "property": "Mössbauer parameters", "of": {"nucleus": "189Os"}, "method": {"name": "r²SCAN", "program": "dft", "known_error": "These runs use the DFT code's usual PAW data, as the ground state did."}, "notes": ["The parameters are for atoms at rest. Velocities are for the γ ray of 36.2 keV. The coupling is eQVzz, for the ground level's tabulated quadrupole moment Q of +860 mb (Stone, IAEA, INDC(NDS)-0833, 2021).", "The hyperfine field rests on the calculated magnetic order, leaves out its orbital and dipolar parts, which can be as large, and isn't given as a value. It has hardly been tested at this nucleus, and may be several times off.", "The isomer shift is against a source of ¹⁸⁹Ir, from the density at the nucleus by a straight line that is fitted to the measured shifts of 5 sites. So few sites, none of them in an alloy, make the known error itself unsure, and three of them are complex ions, which we calculated in salts of our own choice. We haven't compared this nucleus's calculated couplings with measured ones.", "Spin–orbit coupling is left out, which can move the gradients at and beside Os. In our tests it moved some heavy elements' by next to nothing, and Bi's in Bi₂Se₃ by over half.", "The gradients are those of the magnetic state, whose order, uneven filling of the orbitals or slight distortion can give a site a gradient or an asymmetry that the structure's symmetry forbids.", "The gradient at Os depends on how its open d shell is filled, which spin–orbit coupling, left out here, can change. In our tests on four salts of Fe with nearly degenerate d orbitals, the splittings were mostly 1.6 to 3 times too large.", "A range runs over a site's atoms, which the magnetic state makes differ.", "The remaining notes are on the crystal's structure and ground state.", "The magnetic orders were compared without spin–orbit coupling, which is strong on Os, and can change which is lowest.", "r²SCAN can choose the wrong magnetic order, or give one to a crystal that really has none."], "caution": "The crystal's structure or ground state is in some doubt; see the notes after the results.", "values": {"sites": {"Os": {"isomer_shift_mm_per_s": {"from": -1.03, "to": -0.91}, "quadrupole_coupling_mm_per_s": {"from": -13.02, "to": -12.28}, "Vzz_1e21_V_per_m2": {"from": -18.3, "to": -17.2}, "asymmetry": {"from": 0.38, "to": 0.47}, "Vzz_axis": "towards a neighbouring O", "contact_hyperfine_field_T": null}}}, "structure": {"cell": {"a": 5.376, "b": 5.499, "c": 9.401, "beta": 125.55}, "sites": [["Mg", "2a", 0, 0, 0], ["Cd", "4e", 0.2649, 0.0475, 0.7479], ["Os", "2d", 0.5, 0, 0.5], ["O", "4e", 0.1544, 0.0292, 0.2621], ["O", "4e", 0.2686, 0.7006, 0.0568], ["O", "4e", 0.3659, 0.2194, 0.0558]], "relaxed_in": "r²SCAN", "starting_structure": "a calculated one from the Alexandria database"}, "ground_state": {"method": "r²SCAN", "program": "dft", "energy_above_hull_meV_per_atom": 0, "magnetic_order": "antiferromagnetic"}, "notes_on_the_results": {"notes": ["At Os the calculation gives a contact hyperfine field of size 61.6 to 70.5 T.", "By Löwdin's projections in the DFT code, Os's d orbitals hold 5.58 electrons, and dxy + dx²−y² − (dxz + dyz)/2 − dz² is −0.33, with z along the axis of Vzz. These counts move charge from anions to cations, so they compare only between sites with like neighbours, and to about 0.03 electron. A positive imbalance makes Vzz more positive, but uneven p orbitals, which aren't counted, often outweigh it.", "The remaining notes are on the crystal's structure and ground state.", "Against the structure on which the magnetic orders were first compared, the lowest one's relaxation strains the crystal by up to 1.2% and shifts atoms by up to 0.09 Å.", "The ground state's band edges weren't searched for again with spin–orbit coupling, so its gap with that may be too wide.", "Without a U, the gap in r²SCAN of a compound with moments on an open d shell can be several times too narrow."]}, "run_times": {"this_property": ["r²SCAN single point with electric field gradients (40 atoms, 240 k-points, spin-polarised): 6.6 min on 16 vCPUs (Intel Xeon).", "r²SCAN single point (40 atoms, 240 k-points, spin-polarised): 4.9 min on 16 vCPUs (Intel Xeon).", "Together these used 3.1 vCPU-hours."]}}